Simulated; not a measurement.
{"property": "adsorption energy", "adsorbate": "C2H2", "adsorbate_name": "acetylene", "adsorbate_formula": "C2H2", "surface": "bare C54-TiSi₂(001)", "series": ["Adsorption of the C2 hydrocarbons on bare C54-TiSi₂(001), changing the order of the C–C bond", "Adsorption of C2H2 on bare silicides and aluminides, changing the compound"], "definition": "The energy of the slab with one adsorbate, less those of the relaxed clean slab and the free adsorbate, so that a negative one means binding. It has no zero-point, thermal or spin–orbit term.", "method": "Plane-wave PAW DFT, with a dipole correction and Gaussian smearing of 0.2 eV, extrapolated to none. r²SCAN+rVV10 relaxed the slabs at a cutoff of 570 eV with a shifted 2×2 mesh, and their energies are single points with a Γ-centred 3×3 mesh. rev-vdW-DF2, vdW-DF2, optB88-vdW and RPBE each relaxed the lowest structure and its references again, with no search of its own (so a looser form may be lower in it) and with the slab scaled to its own lattice, at 510 eV (570 for vdW-DF2 and optB88-vdW). The free adsorbate is in a box, at Γ with 0.01 eV of smearing. The DFT code's cutoffs are the middle of a smooth edge, and its single points have its search for lower electronic states. The slab's runs have no spin.", "slab": "The slab was cut from the bulk crystal, with 4 atomic layers. The lowest 2 are held at the bulk's places. Its cell has 32 Ti and 64 Si, and one adsorbate on one side, which is 0.64 per nm².", "search": "The learned potential PET-MAD with D3 and another learned potential proposed poses from 208 starts and 48 further moves. DFT took a few steps in 10 trials, and went on to relax 2. The search was for the whole molecule, and didn't look for its reactions, whose products may lie much lower. Starts were put in contact, so a barrier may lie between the gas and a structure here.", "known_errors": "This sort of face wasn't checked against measurements. On others r²SCAN+rVV10 mostly bound small adsorbates too strongly, with mean errors of 23% for atoms, radicals and CO on bare metals, 31% for other molecules there and 41% on bare conducting compounds. Against the RPA on its own structures, on Cu, Ru, Mo and TiN, r²SCAN+rVV10 bound molecules more strongly by 0.42 eV on average (44%, in 38 cases), and atoms and radicals by 0.45 eV (12%, in 17). rev-vdW-DF2 did so by 21% and 13%. In 70 random cases, two searches that were at least as thorough as this one differed by over 0.05 eV in five (by up to 1.2 eV, or about 50%), and in a sixth only one of them found a minimum with the molecule whole. So a lower structure is missed in a few per cent or more. In 25 cases, 1.3 to 2 times the area moved the energy by 0.02 eV on average (1%), and 0.19 at most. On ten metallic faces two more held layers moved CO's and O's energies by 0.06 eV on average (2%), and by 0.13 at most.", "notes": ["This four-layer slab takes a slight (2×1) distortion, which is calculated and not a measured one.", "The energies here count from a higher, metastable form."], "adsorption_energy_eV": {"r²SCAN+rVV10": -3.2, "rev-vdW-DF2": -3.03, "vdW-DF2": null, "optB88-vdW": -2.98, "RPBE": -2.47}, "why_null": {"vdW-DF2": "The slab doesn't keep its form in that functional, where atoms of the clean one moved by up to 1.0 Å."}, "agreement": "The 4 functionals agree on the sign. They span 0.73 eV, or 23% of r²SCAN+rVV10's value.", "log10_of_the_desorption_rate_per_s": {"about": "Only an estimate, which takes the binding energy for the barrier. Its prefactor of 1e15 per second is assumed, and could be off by two or three powers of ten. Each 0.1 eV of error in the energy is about another, and r²SCAN+rVV10 mostly binds too strongly, so the true rate is probably higher, and may lie outside the range. A reaction may come first.", "150 °C": {"r²SCAN+rVV10": -23, "range_over_the_functionals": [-23, -14]}, "300 °C": {"r²SCAN+rVV10": -13, "range_over_the_functionals": [-13, -7]}}, "in_r²SCAN+rVV10": {"geometry": {"about": "A bond here is a distance within 0.4 Å of the sum of two covalent radii, or 0.3 Å with H.", "binding": "2 of its C are each bonded to 1 Si and 1 Ti of the surface.", "bonds_to_the_surface": {"adsorbate C (which had bonds to 1 C and 1 H) to surface Ti": {"ang": [2.35, 2.35], "bond_index_ICOBI": [0.33, 0.32]}, "adsorbate C (which had bonds to 1 C and 1 H) to surface Si": {"ang": [1.86, 1.87], "bond_index_ICOBI": [0.88, 0.88]}}, "height_of_its_lowest_C_over_the_outermost_Si_and_Ti_ang": 1.65, "its_most_changed_bonds_free_and_adsorbed_ang": {"C–C": [[1.198, 1.393]], "C–H": [[1.062, 1.091], [1.063, 1.09]]}, "largest_move_in_the_slab_but_for_H_ang": {"Si": 0.33}, "shortest_distance_to_its_periodic_images_ang": 10.11}, "parts_of_the_energy_eV": {"straining_the_slab": 0.41, "straining_the_adsorbate": 3.07, "joining_the_two_in_those_shapes": -6.68}, "rVV10's_term_within_the_whole_eV": -0.2, "bader_charges_e": {"warning": "Some basins in these runs were ill defined or lay off the nuclei, so these charges are less sure than usual.", "net_on_the_adsorbate's_atoms": -1.86, "at_its_closest_bonds_before_and_after": {"surface Ti": [1.23, 1.32], "adsorbate C (which had bonds to 1 C and 1 H)": [-0.16, -0.96], "surface Si": [-0.58, 0.32]}}, "dipole_of_the_free_adsorbate_debye": 0.0, "work_function_clean_and_covered_eV": [3.84, 3.83], "d_band_centre_of_the_clean_site_from_the_fermi_level_eV": {"Ti": 0.96}, "vibrations": {"about": "Harmonic and unscaled. The slab is fixed but for atoms bonded to the adsorbate (unless 6.5 or more times as heavy as their partner), so some modes are partly the slab's. The zero-point change is with all of it fixed. The adsorbed list has only modes with over 12% of their kinetic energy on the adsorbate. Modes against the surface are rough, and those under 100 cm⁻¹ aren't listed.", "free_per_cm": [3516, 3416, 2059, 767, 765, 632, 631], "adsorbed_per_cm": [3094, 3071, 1295, 1220, 1013, 828, 712, 696, 652, 482, 385, 305, 204, 199, 193, 154, 140], "change_of_zero_point_energy_on_adsorption_eV": 0.1}, "other_relaxed_structures": [{"binding": "1 of its C is bonded to 1 Si and 1 Ti of the surface; 1 of its C is bonded to 2 Si and 1 Ti of the surface.", "closest_bonds": ["adsorbate C (which had bonds to 1 C and 1 H) to surface Ti, 2.16 Å", "adsorbate C (which had bonds to 1 C and 1 H) to surface Ti, 2.20 Å"], "energy_from_the_same_zero_eV": -2.67}], "structure": {"about": "In Å, from the slab's nearest atom, with z along the outward normal.", "cell_ang": [[12.547, 0.0, 0.0], [-1.763, 12.492, 0.0], [0.0, 0.0, 27.0]], "adsorbate": ["C -0.02 2.36 1.48", "C 0.44 1.04 1.48", "H 0.17 3.04 2.30", "H 1.02 0.62 2.30"], "nearest_atoms_of_the_slab": ["Si 0.00 0.00 0.00", "Si -1.02 2.89 0.00", "Ti 1.66 2.20 -0.16", "Si 0.74 4.78 -0.18", "Si 2.53 -0.52 -0.13", "Ti -2.94 0.68 -0.24", "Ti -0.57 1.44 -2.18", "Ti -1.90 5.35 -0.21", "Ti 0.74 -2.49 -0.22", "Si -1.98 -1.74 -0.17"]}}, "as_the_other_functionals_relaxed_it": {"rev-vdW-DF2": {"lattice_longer_by_percent": 0.6, "bond_from_its_C_to_Ti_ang": 2.35}, "optB88-vdW": {"lattice_longer_by_percent": 1.0, "bond_from_its_C_to_Si_ang": 1.87}, "RPBE": {"lattice_longer_by_percent": 1.3, "bond_from_its_C_to_Si_ang": 1.89}}, "orbital_levels_from_the_vacuum_eV": {"about": "An empty level within 1.2 eV of the vacuum is left out.", "r²SCAN+rVV10": {"free_adsorbate": {"highest_filled": -7.4}}}, "runs_below": "They are those on the slab with its adsorbate, and any that ran out of memory. The references' had like inputs, and are left out with their warnings. The first steps were stopped after six on purpose, which the DFT code can call a failure.", "run_times": ["relaxations with a learned potential, and not DFT (100 atoms): 26 s on one shared H100.", "search for poses with the learned potential PET-MAD-S 1.6.0 and D3 (100 atoms): 783 s on 16 vCPUs (AMD EPYC).", "r²SCAN+rVV10 first steps from several poses in the DFT code, 3 runs (100 atoms): 787 to 2,224 s each on 8 vCPUs (AMD EPYC, Intel Xeon).", "r²SCAN+rVV10 relaxation, 2 runs (100 atoms): 141 to 210 s each on 8 vCPUs (AMD EPYC).", "r²SCAN+rVV10 forces at displaced structures, for vibrations, in the DFT code (100 atoms): 3,138 s on 8 vCPUs (AMD EPYC).", "r²SCAN+rVV10 single point, 2 runs (100 atoms): 188 to 542 s each on 16 vCPUs (AMD EPYC, Intel Xeon).", "rev-vdW-DF2 relaxation (100 atoms): 526 s on 8 vCPUs (Intel Xeon).", "rev-vdW-DF2 single point (100 atoms): 106 s on 16 vCPUs (Intel Xeon).", "vdW-DF2 relaxation (100 atoms): 839 s on 8 vCPUs (Intel Xeon).", "vdW-DF2 single point (100 atoms): 126 s on 16 vCPUs (AMD EPYC).", "optB88-vdW relaxation (100 atoms): 222 s on 8 vCPUs (AMD EPYC).", "optB88-vdW single point (100 atoms): 117 s on 16 vCPUs (AMD EPYC).", "RPBE relaxation (100 atoms): 204 s on 8 vCPUs (Intel Xeon).", "RPBE single point (100 atoms): 86 s on 16 vCPUs (AMD EPYC)."]}